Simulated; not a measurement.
{"formula": "AgRuTeO6", "space_group": "P-31c", "property": "magnetocrystalline anisotropy and orbital moments", "method": {"name": "r²SCAN with spin–orbit coupling, in the projected form, by second variation", "program": "dft", "known_error": "On insulators with first-row d³ or high-spin d⁵ ions in our tests, it missed the measured anisotropy by up to 0.35 meV per magnetic atom. On eight of those in the DFT code, second variation missed by up to 0.13 meV, which was half of that crystal's measured value, and gave the wrong sign for one with a tiny anisotropy. r²SCAN has no unique form for spins that can tilt. On 60 random magnets with small cells, in the DFT code but with older PAW data and coarser k-meshes, the spin–orbit part in its multicollinear form, which we trust less, differed from the projected form's by a median of 21%, and had the other sign for 6. In the projected form, second variation came within 10% of self-consistent runs for 56 of the 58 of those that had both."}, "notes": ["These values belong to the calculated collinear order, which may well not be the real one, and another order would have others.", "With 4d and 5d ions we have set three insulators against measurements, whose sizes are uncertain by a factor of two or three. For SrRu₂O₆ and NaOsO₃ r²SCAN gave the measured easy axis, but a smaller size, by up to about five times, or fifteen with canting left out. For (NH₄)₂ReF₆, with rubidium standing in for its ammonium, it gave about twice the size that a powder's susceptibility suggests, and the other sign.", "The anisotropy is for 0 K, and includes the dipolar energy. We haven't tested the orbital moments against measurements.", "The remaining notes are on the crystal's structure and ground state.", "The magnetic orders were compared without spin–orbit coupling, which is strong on Ru, and can change which is lowest.", "r²SCAN can choose the wrong magnetic order, or give one to a crystal that really has none."], "caution": "The crystal's structure or ground state is in some doubt; see the notes after the results.", "structure": {"cell": {"a": 5.192, "c": 10.003}, "sites": [["Ag", "2b", 0, 0, 0], ["Ru", "2c", "1/3", "2/3", 0.25], ["Te", "2d", "2/3", "1/3", 0.25], ["O", "12i", -0.0016, 0.372, 0.1432]], "relaxed_in": "r²SCAN", "starting_structure": "a calculated one from the Alexandria database"}, "values": {"anisotropy_constant_MJ_per_m3": 0.55, "anisotropy_energy_meV_per_magnetic_atom": 0.4, "easy_axis": "[−0.06 0 1]", "hard_axis": "[1 0 0.02]", "direction_is_clear_of_the_known_error": true, "orbital_moments_μB": {"spins along [−0.06 0 1]": {"Ag": 0.004, "Ru": -0.01, "O": 0.003}, "spins along [120]": {"Ag": 0.009, "Ru": 0.008, "O": 0.002}}}, "ground_state": {"method": "r²SCAN", "program": "dft", "energy_above_hull_meV_per_atom": 0, "magnetic_order": "antiferromagnetic"}, "notes_on_the_results": {"notes": ["In the calculated order, spins are opposed in 2/3 of the Ru–Ru pairs at 5.19 Å and in 2/3 at 5.83 Å. The real crystal's pattern can be another.", "Spin–orbit coupling is added to the collinear state by second variation. In r²SCAN the spin moments within atomic spheres are Ag ±0.03, Ru ±1.43, O ±0.10 μB. Without spin–orbit coupling, and on a rough k-mesh, the gap is about 0.2 eV.", "The easiest direction is [−0.06 0 1]. Spins along [120] cost 0.40 meV per magnetic atom more, and along [1 0 0.02], the hardest, 0.64. The barrier between the first two is K = 0.55 MJ/m³, to within about 0.01 from the k-points and their smearing. The order has less symmetry than the crystal, and this is for the domain whose spins are reversed by the shortest step along [110] and kept by that along a.", "In meV per magnetic atom, the energy along [120] less that along [−0.06 0 1] is made of +0.397 from spin–orbit coupling in second variation and +0.007 from the dipolar fields between the atoms (without a sample's shape). Half the change in each element's spin–orbit energy is Ag −0.314, Ru +0.506, Te +0.102, O +0.085. That splits what two elements cause together equally between them, and would add up to the first part if second order were exact.", "Orbital moments are means over a site's atoms, projected on orthogonalised (Löwdin) atomic orbitals, in second variation, and positive where parallel to the atom's spin.", "The dipolar part is summed over the spin density of the run without spin–orbit coupling. It leaves out each atom's field on itself, taking an atom to be all the points that lie nearest to it. With touching spheres as the atoms, it would be +0.010 meV per magnetic atom, in place of +0.007.", "In its projected form, r²SCAN sees the spin density only along the direction that is being tested, so a tilt of the spins away from that direction has no exchange field.", "The finest k-mesh has 360 points, with a smearing of 0.05 eV. The directions are compared by their free energies at that smearing. The PAW data and the cutoff, of 594 eV, are the defaults of the DFT code.", "The remaining notes are on the crystal's structure and ground state.", "A non-collinear magnetic order, of which none was calculated, is likely to be lower.", "In its magnetic order, a distortion shifts atoms by up to 0.02 Å, which is averaged out in the structure that is given.", "The ground state's band edges weren't searched for again with spin–orbit coupling, so its gap with that may be too wide.", "Without a U, the gap in r²SCAN of a compound with moments on an open d shell can be several times too narrow."]}, "run_times": {"this_property": ["r²SCAN single point (36 atoms, 45 k-points, spin-polarised): 43 s on 8 vCPUs (Intel Xeon).", "NumPy and SciPy, dipolar sum over the spin density: 27 s on 8 vCPUs (Intel Xeon).", "r²SCAN single point with force-theorem magnetic anisotropy, continued from the converged state (36 atoms, 45 k-points, 360-point k-mesh for the non-self-consistent bands, spin-polarised): 13 min on 8 vCPUs (Intel Xeon).", "Together these used 1.9 vCPU-hours."]}}